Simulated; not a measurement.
{"guest": "Sn", "face": "CoSi₂(111)", "about": "Sn in place of Si, from the face inwards. That bears on whether it gathers at the face of a growing film of CoSi2, or is buried in it. The face was cut from the crystal with a = 5.35 Å, with Si outermost. ", "method": "Plane-wave PAW DFT in VASP 6.6.1, with its usual datasets at 450 eV. rev-vdW-DF2 made the structures, from the proposals of the learned potential PET-MAD. RPBE, BEEF-vdW and r²SCAN+rVV10 are single points on those, with all lengths scaled to each one's own lattice. The face is an ideal one, in a small cell with no other defect, and energies are electronic unless they say otherwise. The slab is Co16Si32, 10.7 Å thick with its lowest 12 atoms held, in a cell of 0.50 nm² by 24.3 Å. Its k-mesh is 3×3 for structures and 5×5 for energies, which are extrapolated from a Gaussian smearing of 0.2 eV, and have a dipole correction. The slab's runs have no spin, and each state was tested for a magnet from one start in rev-vdW-DF2. Against rev-vdW-DF2's, lengths are +0.7% in RPBE, +0.2% in BEEF-vdW, -0.7% in r²SCAN+rVV10. The guest is counted from solid α-Sn, and the atom that it replaces from solid Si, which needn't be in equilibrium with this compound.", "search": "One Si atom was replaced in each of 4 of its planes. At each site, PET-MAD relaxed 32 starts up to 1.5 Å off the site, and DFT the lowest one or two that stayed within 2.4 Å of it and left the other atoms on theirs. Any structure in which whole planes of the film had slid was set aside, even if lower, since these values are for the unfaulted film. The guest may be lower between the atoms, on top of the face, or where a neighbour has filled the site, none of which is sought here, and nor is any barrier.", "known_errors": ["Our check against measurements, mostly quoted ones, had only lone atoms in pure metals, with no halogen and only two on a lattice site. It added the interstitials' zero-point energies. For the deepest H's energy against the enthalpy of solution in the bulk, in 14 cases (H), rev-vdW-DF2 was off by a mean 0.11 eV (24% of their mean size), and by 21% in the changes between them, which met our mark. The first figure is 42% in RPBE, 52% in BEEF-vdW and 23% in r²SCAN+rVV10. For the face's state against the deepest, beside the enthalpy of segregation, in 15 cases (C, S, Si and H), rev-vdW-DF2 was off by a mean 0.29 eV (23% of their mean size), and by 56% in the changes between them, which missed our mark. The first figure is 25% in RPBE, 25% in BEEF-vdW and 30% in r²SCAN+rVV10. Those on a lattice site were off by 0.70 eV (50%) and 0.75 eV (79%), against measurements that we had marked beforehand as weak.", "In random samples, the differences between a case's states and tops moved by a mean 0.01 eV (1% of their mean size) and at most 0.10 eV, in 174 cases, with two more k-points each way in rev-vdW-DF2. Lone atoms' formation energies then moved by a mean 0.01 eV (1% of their mean size) and at most 0.14 eV, in 171 cases. The Bader charges' grid wasn't tested.", "Our DFT code, a second code with its own datasets, differed on the energies between states and tops by a mean 0.02 eV (1% of their mean size) and at most 0.14 eV, in 122 cases, and in r²SCAN+rVV10 by a mean 0.02 eV (1% of their mean size) and at most 0.15 eV, in 122 cases. It didn't repeat the formation energies.", "On lattice sites, a larger slab moved those differences in rev-vdW-DF2 by a mean 0.11 eV (13% of their mean size) and at most 0.53 eV, in 18 cases, and the formation energies by a mean 0.09 eV (5% of their mean size) and at most 0.59 eV, in 20 cases.", "Between the atoms, a larger slab moved those differences in rev-vdW-DF2 by a mean 0.08 eV (4% of their mean size) and at most 0.37 eV, in 9 cases, and the formation energies by a mean 0.05 eV (4% of their mean size) and at most 0.20 eV, in 9 cases.", "With three times the starts, on the same potential, 1 of 119 states and 1 of 15 tops were new or over 0.05 eV lower."], "sites": [{"site_under_the_outermost_atoms_Å": 0.0, "the_guest_lies": "in the site", "formation_energy_eV": {"rev-vdW-DF2": -0.09, "RPBE": 0.01, "BEEF-vdW": -0.1, "r²SCAN+rVV10": 0.0, "range": "0.11 eV, of values near zero", "signs": "too near zero to tell"}, "energy_over_that_at_6.1_Å_eV": {"rev-vdW-DF2": -1.79, "RPBE": -1.79, "BEEF-vdW": -1.9, "r²SCAN+rVV10": -1.85, "range": "0.11 eV, 6% of their mean size", "signs": "agree"}, "in_rev-vdW-DF2": {"move_off_the_site_Å": 0.64, "height_over_the_clean_face's_outermost_atoms_Å": 0.64, "nearest_neighbours_Å": {"Co": [2.57, 2.57, 2.57], "Si": [3.02, 3.02, 3.02]}, "bader_charge_e": 0.43, "largest_move_of_a_film_atom_Å": 0.04, "it_and_its_neighbours_Å": "Sn 0.00 0.00 0.64; Co 0.00 -2.22 -0.67; Co 1.92 1.11 -0.67; Co -1.92 1.11 -0.67; Si 1.88 -1.09 -1.46; Si -1.88 -1.09 -1.46; Si 0.00 2.17 -1.46"}}, {"site_under_the_outermost_atoms_Å": 1.5, "the_guest_lies": "in the site", "formation_energy_eV": {"rev-vdW-DF2": 1.75, "RPBE": 1.9, "BEEF-vdW": 1.88, "r²SCAN+rVV10": 1.95, "range": "0.20 eV, 11% of their mean size", "signs": "agree"}, "energy_over_that_at_6.1_Å_eV": {"rev-vdW-DF2": 0.05, "RPBE": 0.1, "BEEF-vdW": 0.08, "r²SCAN+rVV10": 0.1, "range": "0.05 eV, of values near zero", "signs": "agree"}, "in_rev-vdW-DF2": {"move_off_the_site_Å": 0.05, "height_over_the_clean_face's_outermost_atoms_Å": -1.41, "nearest_neighbours_Å": {"Co": [2.44, 2.44, 2.44, 2.47], "Si": [2.73, 2.73, 2.73, 2.75, 2.75, 2.75]}, "bader_charge_e": 0.51, "largest_move_of_a_film_atom_Å": 0.21, "it_and_its_neighbours_Å": "Sn 0.00 0.00 -1.41; Co 0.00 2.28 -0.54; Co 1.97 -1.14 -0.54; Co -1.97 -1.14 -0.54; Co 0.00 0.00 -3.87; Si -1.94 -1.12 -2.97; Si 0.00 2.25 -2.97; Si 1.94 -1.12 -2.97; Si -1.96 1.13 0.16; Si 0.00 -2.26 0.16; Si 1.96 1.13 0.16"}}, {"site_under_the_outermost_atoms_Å": 4.5, "the_guest_lies": "in the site", "formation_energy_eV": {"rev-vdW-DF2": 1.7, "RPBE": 1.8, "BEEF-vdW": 1.8, "r²SCAN+rVV10": 1.86, "range": "0.16 eV, 9% of their mean size", "signs": "agree"}, "energy_over_that_at_6.1_Å_eV": {"rev-vdW-DF2": 0.0, "RPBE": 0.01, "BEEF-vdW": 0.0, "r²SCAN+rVV10": 0.01, "range": "0.01 eV, of values near zero", "signs": "too near zero to tell"}, "in_rev-vdW-DF2": {"move_off_the_site_Å": 0.07, "height_over_the_clean_face's_outermost_atoms_Å": -4.47, "nearest_neighbours_Å": {"Co": [2.44, 2.44, 2.44, 2.45], "Si": [2.75, 2.75, 2.75, 2.77, 2.77, 2.77]}, "bader_charge_e": 0.52, "largest_move_of_a_film_atom_Å": 0.23, "it_and_its_neighbours_Å": "Sn 0.00 0.00 -4.47; Co 0.00 2.30 -3.64; Co -1.99 -1.15 -3.64; Co 1.99 -1.15 -3.64; Co 0.00 0.00 -6.92; Si 0.00 2.24 -6.07; Si 1.94 -1.12 -6.07; Si -1.94 -1.12 -6.07; Si -1.94 1.12 -2.85; Si 1.94 1.12 -2.85; Si 0.00 -2.24 -2.85"}}, {"site_under_the_outermost_atoms_Å": 6.1, "the_guest_lies": "in the site", "formation_energy_eV": {"rev-vdW-DF2": 1.7, "RPBE": 1.8, "BEEF-vdW": 1.8, "r²SCAN+rVV10": 1.85, "range": "0.15 eV, 8% of their mean size", "signs": "agree"}, "in_rev-vdW-DF2": {"move_off_the_site_Å": 0.09, "height_over_the_clean_face's_outermost_atoms_Å": -6.01, "nearest_neighbours_Å": {"Co": [2.43, 2.43, 2.43, 2.45], "Si": [2.74, 2.74, 2.74, 2.78, 2.78, 2.78]}, "bader_charge_e": 0.52, "largest_move_of_a_film_atom_Å": 0.23, "it_and_its_neighbours_Å": "Sn 0.00 0.00 -6.01; Co -1.98 1.14 -6.85; Co 0.00 -2.28 -6.85; Co 1.98 1.14 -6.85; Co 0.00 0.00 -3.55; Si 1.94 1.12 -4.42; Si 0.00 -2.24 -4.42; Si -1.94 1.12 -4.42; Si 1.94 -1.12 -7.66; Si 0.00 2.24 -7.66; Si -1.94 -1.12 -7.66"}}], "doubts": ["Some of these results are doubtful; see the notes after them."], "notes_on_the_results": {"doubts": ["The state at 1.5 Å isn't the lowest that was found. A structure with the guest over 2.4 Å from the site lies 0.82 eV lower, in rev-vdW-DF2 on the structures' mesh, and such structures weren't sought for themselves."]}, "run_times": ["rev-vdW-DF2 single points on a crystal at several volumes in VASP, 3 runs (2 to 3 atoms): 390 to 444 s each on 16 vCPUs (AMD EPYC).", "RPBE single points on a crystal at several volumes in VASP, 3 runs (2 to 3 atoms): 23 to 39 s each on 16 vCPUs (AMD EPYC, Intel Xeon).", "BEEF-vdW single points on a crystal at several volumes in VASP, 3 runs (2 to 3 atoms): 395 to 445 s each on 16 vCPUs (AMD EPYC, Intel Xeon).", "r²SCAN+rVV10 single points on a crystal at several volumes in VASP, 3 runs (2 to 3 atoms): 148 to 367 s each on 16 vCPUs (AMD EPYC).", "a search with the learned potential PET-MAD, 5 runs (48 atoms): 49 to 80 s each on 16 vCPUs (AMD EPYC).", "rev-vdW-DF2 relaxation of a slab in VASP, with the learned potential PET-MAD choosing the steps, 7 runs (48 atoms): 247 to 450 s each on 16 vCPUs (AMD EPYC).", "rev-vdW-DF2 single point on a slab in VASP, with Bader's charges by critic2, 5 runs (48 atoms): 293 to 617 s each on 16 vCPUs (AMD EPYC, Intel Xeon).", "RPBE, BEEF-vdW and r²SCAN+rVV10 single points on a slab in VASP, 5 runs (48 atoms): 1,640 to 2,763 s each on 16 vCPUs (AMD EPYC, Intel Xeon).", "rev-vdW-DF2 test for spin in VASP, 5 runs (48 atoms): 543 to 829 s each on 16 vCPUs (AMD EPYC, Intel Xeon)."]}